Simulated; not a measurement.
{"formula": "Re3N", "space_group": "P-6m2", "property": "phonon-limited electrical resistivity", "method": {"name": "Harmonic phonons and their coupling to the electrons by linear response in PBEsol, with spin–orbit coupling, and then the Boltzmann equation, whose result our own script scales to the converged plasma energy", "program": "dft", "known_error": "In our tests on 16 heavy metals it gave 0.6 to 1.3 times the measured resistivities, and typically 0.85 times."}, "notes": ["The mesh of phonons stands for a supercell 11 Å wide. The electrons' smearing of 0.4 eV, with which the phonons were calculated, can hide a weak charge-density wave. For the sums over the Fermi surface, the phonons and their coupling were interpolated onto a much denser mesh.", "The resistivity that is given without an axis is the inverse of the conductivity's mean over directions, the mean free path is a mean too, and the plasma energy a root mean square.", "The mean free path isn't scaled to the converged plasma energy, and its convergence with the mesh for the Fermi surface wasn't checked. With an eighth of the points on the mesh for the Fermi surface, the resistivity comes out within 1%, and the wire's differs by under 1%. The full mesh's density of states is within 3% of the converged one. The phonons' own mesh wasn't refined.", "In our tests on 19 superconductors, which were without spin–orbit coupling, λ in PBEsol missed the value inferred from experiment by a factor of 1.4 on average.", "It's in PBEsol since we don't run r²SCAN's linear response with spin–orbit coupling."], "caution": "Some of these results are doubtful; see the notes after them.", "structure": {"cell": {"a": 2.813, "c": 7.131}, "sites": [["Re", "1a", 0, 0, 0], ["Re", "2h", "1/3", "2/3", 0.3014], ["N", "1b", 0, 0, 0.5]], "relaxed_in": "r²SCAN", "starting_structure": "a calculated one from the Materials Project"}, "values": {"resistivity_300K_microohm_cm": 14, "resistivity_by_axis_300K_microohm_cm": {"a": 17, "c": 11}, "resistivity_rise_300K_percent_per_K": 0.41, "resistivity_77K_microohm_cm": 1.6, "resistivity_of_8nm_wire_along_best_of_three_axes_300K_microohm_cm": 15, "current_weighted_mean_free_path_300K_nm": 6.5, "drude_lifetime_300K_fs": 9.4, "electronic_thermal_conductivity_by_wiedemann_franz_300K_W_per_m_K": 52, "plasma_energy_eV": 6.1, "plasma_energy_by_axis_eV": {"a": 5.6, "c": 6.9}, "root_mean_square_fermi_speed_1e6_m_per_s": 0.62, "states_of_both_spins_at_fermi_level_per_eV_per_atom": 0.44, "electron_phonon_coupling_lambda": 0.46, "transport_electron_phonon_coupling": 0.49, "phonon_energy_below_which_half_of_the_transport_coupling_lies_meV": 22, "phonon_energy_below_which_half_of_the_resistivity_at_77K_lies_meV": 20}, "ground_state": {"method": "r²SCAN", "program": "dft", "energy_above_hull_meV_per_atom": 0, "magnetic_order": "none"}, "notes_on_the_results": {"notes": ["The values aren't for the structure given, but for the one to which it relaxes again in PBEsol without spin–orbit coupling, where its volume is 1.1% smaller.", "In μΩ cm, the resistivity is 1207 times the transport coupling, λ_tr, over the square of the plasma energy in eV, times 0.89 for how fully 300 K excites the phonons, and times 0.98 for the rest: the current favours the states that scatter least, and the bands change within kT of the Fermi level. The rise with temperature and the value at 77 K are by Ziman's formula, which at 77 K lay 10 to 80% above the full Boltzmann equation in our tests.", "The wire is a square one along c, the best of three directions at right angles, whose walls scatter every electron diffusely. Wires in other directions may differ: in our two tests on cubic metals, they gave up to 7% more in NiAl, and about twice as much in ReO₃."]}, "run_times": {"this_property": ["PBEsol single point (4 atoms, 256 k-points): 2 s on 4 vCPUs (AMD EPYC).", "PBEsol relaxation, 2 runs (4 atoms, 6 steps): 12 s (1,014 k-points) and 15 s (5,760 k-points) on 4 vCPUs.", "PBEsol+SOC DFPT electron–phonon coupling with its ground state, Boltzmann resistivity and Eliashberg equations (4 atoms, 864 k-points, 32-point q-mesh, 16,384-point fine k- and q-mesh): 16 min on 60 vCPUs (AMD EPYC).", "Together these used 16 vCPU-hours."]}}